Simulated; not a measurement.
{"formula": "MgMnGa2O6", "space_group": "R3", "property": "magnetic ordering temperature, exchange couplings and magnons", "method": {"name": "r²SCAN+U (U = 1.7 eV on Mn) fit to collinear orders' energies, with a classical Monte Carlo", "program": "The DFT code and UppASD 6.0.2", "known_error": "On oxides and fluorides with a U it was mostly too low, and came within a quarter of the measured ordering temperature for 7 of 9 in our first test but only 1 of 11 in a second, where it gave 0.1 to 2 times the measured one, and it was far too high for a ferromagnetic iodide."}, "notes": ["These values belong to the calculated collinear order, which may well not be the real one, and another order would have others.", "The couplings are from the energies of collinear orders, with the relaxed crystal held. 18 runs were made, in cells of up to 40 atoms. The k-meshes have 24 to 60 points.", "The model leaves out anisotropy, which can hold a collinear order against a small gain.", "The Curie–Weiss temperature is much rougher than an ordering temperature, and can have the wrong sign where couplings compete.", "A coupling's neighbours are the number of such pairs that an atom of its first site has, on average.", "With the same couplings, quantum spins S would have mean-field and Curie–Weiss temperatures (S + 1)/S times as large as these classical ones.", "With a U the couplings and magnons may still be too strong. Classical spins order too low, which can hide that in the temperature.", "The remaining notes are on the crystal's structure and ground state.", "In our tests on oxides, the gap in r²SCAN with a U missed measured ones by 0.5 eV on average, and was about as often too wide as too narrow.", "r²SCAN+U can choose the wrong magnetic order, or give one to a crystal that really has none."], "caution": "Some of these results are doubtful; see the notes after them.", "values": {"neel_temperature_K": null, "mean_field_temperature_K": null, "curie_weiss_temperature_K": -3.3, "model_keeps_the_order": false, "magnon_bandwidth_meV": null, "mean_spins_with_what_they_induce_μB": {"Mn": 3.0}, "chief_couplings": [{"pair": "Mn–Mn", "distance_Å": 4.98, "neighbours": 6, "spins": "67% opposed", "J_meV": -0.28}, {"pair": "Mn–Mn", "distance_Å": 5.33, "neighbours": 6, "spins": "33% opposed", "J_meV": 0.14}, {"pair": "Mn–Mn", "distance_Å": 7.3, "neighbours": 6, "spins": "opposed", "J_meV": 0.02}, {"pair": "Mn–Mn", "distance_Å": 8.62, "neighbours": 6, "spins": "67% opposed", "J_meV": -0.01}, {"pair": "Mn–Mn", "distance_Å": 8.83, "neighbours": 6, "spins": "33% opposed", "J_meV": -0.01}]}, "structure": {"cell": {"a": 4.978, "c": 13.484}, "sites": [["Mg", "3a", 0, 0, 0], ["Mn", "3a", 0, 0, 0.4882], ["Ga", "3a", 0, 0, 0.2841], ["Ga", "3a", 0, 0, 0.7919], ["O", "9b", 0.0125, 0.7137, 0.3967], ["O", "9b", 0.0241, 0.3459, 0.5581]], "relaxed_in": "r²SCAN+U (U = 1.7 eV on Mn)", "starting_structure": "a calculated one from the Alexandria database"}, "ground_state": {"method": "r²SCAN+U", "program": "dft", "energy_above_hull_meV_per_atom": 26, "magnetic_order": "antiferromagnetic"}, "notes_on_the_results": {"notes": ["They are fitted to E = −Σ J e·e over pairs of unit vectors, so a positive J favours parallel spins. There are 6 couplings, out to 8.8 Å, which take in those of longer bonds. Of the couplings, 1 is too small to tell from none, and taken as none. The fit misses the energies by 0.01 meV per spin, where those energies span 1.7 meV per spin.", "All of one atom's couplings add up to: Mn +0.71 meV. In such a sum each counts as positive where it favours this order. In the model, parallel spins lie 0.78 meV per spin above this order, with the structure held.", "Cooled in UppASD, the model ends in a spiral or canted state, 0.06 meV per spin below this order. That gain is 14.7% of the cooled state's energy. In that state the Mn–Mn pairs at 4.98 Å that are parallel in this order have a mean cosine of −0.90, and the Mn–Mn pairs at 4.98 Å that are opposed in this order have a mean cosine of −0.22.", "In a classical Monte Carlo (UppASD) the cooled state orders at 0.99 K, against 3.2 K in mean field. Since that state isn't the collinear order that was calculated, neither of its temperatures is given as a value."]}, "run_times": {"this_property": ["r²SCAN+U single point, 16 runs (spin-polarised): from 12 s (20 atoms, 60 k-points) to 46 s (40 atoms, 30 k-points) on 16 vCPUs, summing to 6.8 min.", "r²SCAN+U single point, 2 runs (20 atoms, 49 k-points, spin-polarised): 14 s each on 4 vCPUs (AMD EPYC).", "UppASD, classical Heisenberg Monte Carlo temperature scan with the model's ground state (2 spins and 30 couplings per cell, supercells of some thousands of spins): 55 s on 16 vCPUs (AMD EPYC).", "Together these used 2.1 vCPU-hours."]}}